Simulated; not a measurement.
{"formula": "Ca3Mg3Zn", "space_group": "P2_1/m", "property": "relaxed structure and formation energy", "method": {"name": "r²SCAN", "program": "dft", "known_error": "On alloys and other crystals with few anions or none in our tests, it missed measured formation enthalpies by 0.05 eV per atom and volumes by 1.5% on average. Its competing phases and elements may have used any of our builds. Put on one zero, their energies agreed within 0.13 meV per atom in nine of ten, but about one magnetic run in fifty ended in another state."}, "notes": ["A learned potential took the relaxation's first steps, and DFT finished it. No distortion of lower symmetry was looked for, except any that an order of spins or orbitals brings, so the crystal may be unstable against one.", "The hull is built from a list of measured and predicted phases of these elements, in the same method. Most of those were relaxed by a learned potential and then loosely by DFT, which in a few left the potential's cell as it was.", "The states at the Fermi level are averaged over about 0.1 eV.", "A label such as Ca1 counts that element's sites, in the structure's order.", "The formation energy is relative to fcc Ca, hcp Mg and hcp Zn.", "Our list of phases has no other structure of this formula, so none was compared."], "structure": {"cell": {"a": 8.359, "b": 4.974, "c": 10.396, "beta": 110.96}, "sites": [["Ca", "2e", 0.0335, 0.25, 0.1782], ["Ca", "2e", 0.1742, 0.25, 0.6002], ["Ca", "2e", 0.4664, 0.25, 0.3814], ["Mg", "2e", 0.2433, 0.25, 0.9485], ["Mg", "2e", 0.6065, 0.25, 0.1297], ["Mg", "2e", 0.6499, 0.25, 0.8491], ["Zn", "2e", 0.8019, 0.25, 0.6311]], "relaxed_in": "r²SCAN", "before_relaxation": {"source": "a calculated one from the Alexandria database", "space_group": "P2_1/m", "cell": {"a": 8.438, "b": 4.982, "c": 10.36, "beta": 110.73}, "sites": [["Ca", "2e", 0.0285, 0.25, 0.1781], ["Ca", "2e", 0.1771, 0.25, 0.6017], ["Ca", "2e", 0.4613, 0.25, 0.3782], ["Mg", "2e", 0.2428, 0.25, 0.9524], ["Mg", "2e", 0.6083, 0.25, 0.1296], ["Mg", "2e", 0.658, 0.25, 0.8505], ["Zn", "2e", 0.8019, 0.25, 0.6265]]}}, "values": {"formation_energy_eV_per_atom": -0.061, "energy_above_hull_meV_per_atom": 97, "cohesive_energy_eV_per_atom": 1.9, "band_gap_eV": 0.0, "states_at_fermi_level_per_eV_per_atom": 0.56, "unenhanced_sommerfeld_coefficient_mJ_per_K2_per_mol_of_atoms": 1.32, "density_g_per_cm3": 2.13, "volume_Å3_per_atom": 28.83, "magnetic_order": "none", "dimensions_of_bonding": 3, "is_polar": false, "nearest_neighbours_Å": {"Mg–Mg": 2.95, "Mg–Zn": 2.97, "Ca–Zn": 3.06}, "neighbours": {"Ca1": "2 Zn at 3.17 Å, 7 Mg at 3.33 to 3.76 Å and 4 Ca (1 at 3.48, 1 at 4.12 and 2 at 4.17 Å)", "Ca2": "3 Zn (1 at 3.24 and 2 at 3.51 Å), 4 Mg (1 at 3.46, 2 at 3.71 and 1 at 3.89 Å) and 8 Ca at 3.83 to 4.17 Å", "Ca3": "3 Zn (1 at 3.06 and 2 at 3.32 Å), 3 Mg (1 at 3.23 and 2 at 3.35 Å) and 6 Ca at 3.40 to 3.89 Å", "Mg1": "5 Mg (1 at 2.95, 2 at 3.03 and 2 at 3.17 Å) and 4 Ca (2 at 3.33, 1 at 3.43 and 1 at 3.46 Å)", "Mg2": "8 Mg at 2.95 to 3.63 Å and 4 Ca (1 at 3.23, 1 at 3.42 and 2 at 3.71 Å)", "Mg3": "1 Zn at 2.97 Å, 5 Mg (1 at 3.07, 2 at 3.17 and 2 at 3.34 Å) and 6 Ca at 3.35 to 3.89 Å", "Zn": "1 Mg at 2.97 Å and 8 Ca at 3.06 to 3.51 Å"}, "lowest_mixture_of_other_formulas": [{"formula": "CaMg2", "space_group": "P6_3/mmc", "share_of_atoms": 0.643, "formation_energy_eV_per_atom": -0.131, "structure_is_from": "the Materials Project"}, {"formula": "Ca5Zn3", "space_group": "I4/mcm", "share_of_atoms": 0.286, "formation_energy_eV_per_atom": -0.191, "structure_is_from": "the Materials Project"}, {"formula": "CaZn", "space_group": "Pnma", "share_of_atoms": 0.071, "formation_energy_eV_per_atom": -0.252, "structure_is_by_analogy": true}], "energy_above_that_mixture_meV_per_atom": 97}, "notes_on_the_results": {"notes": ["No lower state came from starting with parallel or opposed spins."]}, "run_times": {"relaxation_and_ground_state": ["The learned potential PET-MAD, first guess at the structure, which DFT may not use (14 atoms): 13 s on 4 vCPUs (AMD EPYC).", "r²SCAN single point, 2 runs (14 atoms): 17 s (96 k-points, light settings) and 34 s (24 k-points, spin-polarised) on 4 vCPUs.", "r²SCAN single point, 9 runs (14 atoms): from 11 s to 67 s (both of those: 96 k-points, spin-polarised, light settings) on 16 vCPUs (AMD EPYC), summing to 3.6 min.", "r²SCAN relaxation (14 atoms, 96 k-points, 6 steps): 22 s on 16 vCPUs (AMD EPYC).", "r²SCAN single point with band energies (14 atoms, 120 k-points, bands at 180 k-points): 26 s on 16 vCPUs (AMD EPYC).", "Together these used 75 vCPU-minutes."]}}